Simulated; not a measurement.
{"formula": "SrGaAlSe4", "space_group": "P4/nbm", "property": "Seebeck coefficient against doping and temperature", "of": {"carriers": "holes"}, "method": {"name": "Boltzmann equation at a constant relaxation time, on HSE06's bands with spin–orbit coupling, as our own script fitted them to its levels and r²SCAN's", "program": "The DFT code and BoltzTraP2 26.3.1", "known_error": "In our only tests with gaps over 1 eV in r²SCAN, on three oxides and TiCoSb, whose gaps reach 2.2 eV, it fell short of all 14 measured coefficients, typically by a third."}, "notes": ["BoltzTraP2 interpolated the bands from 149 k-points that symmetry leaves distinct, and misses further points near the edges by about 2 meV.", "Each mass is that of one parabolic band with as many holes and the same conductivity or Seebeck coefficient.", "The values without an axis are for grains of all orientations side by side.", "While one sign of carrier conducts, the coefficient depends on how the relaxation time changes with energy, and not on its length. The second set of values has scattering in proportion to the density of states, which in doped crystals missed measurements by more, nearly always falling short, and sometimes had the wrong sign.", "The highest power factor is sought among the dopings of 10¹⁷ to 10²¹ per cm³ that give the coefficient the carriers' own sign, and leave the Fermi level within 0.5 eV of the gap.", "Doping only moves the Fermi level in the static crystal's bands, which is crude at 10²¹ per cm³. Phonon drag and polarons are left out, and whether the crystal can be so doped or so heated isn't calculated.", "The remaining notes are on the crystal's structure and ground state.", "The gap in r²SCAN+rVV10 is typically 20 to 30% too narrow, by our tests."], "values": {"net_doping_per_cm3": [1e+18, 1e+19, 1e+20, 1e+21], "seebeck_coefficient_microvolt_per_K": {"300 K": [616, 418, 224, 62], "600 K": [690, 491, 294, 108], "900 K": [730, 531, 334, 142]}, "seebeck_coefficient_with_scattering_by_density_of_states_microvolt_per_K": {"300 K": [571, 374, 189, 47], "600 K": [655, 457, 262, 83], "900 K": [696, 497, 300, 108]}, "seebeck_coefficient_by_axis_microvolt_per_K": {"a": {"300 K": [614, 416, 222, 57], "600 K": [685, 486, 289, 102], "900 K": [724, 526, 328, 136]}, "c": {"300 K": [621, 423, 228, 69], "600 K": [697, 499, 302, 118], "900 K": [739, 540, 343, 151]}}, "conductivity_over_relaxation_time_1e18_per_ohm_m_s": {"300 K": [0.026, 0.26, 2.6, 23], "600 K": [0.024, 0.24, 2.4, 21], "900 K": [0.022, 0.22, 2.1, 19]}, "conductivity_over_relaxation_time_by_axis_1e18_per_ohm_m_s": {"a": {"300 K": [0.025, 0.25, 2.5, 21], "600 K": [0.022, 0.22, 2.2, 19], "900 K": [0.02, 0.2, 1.9, 17]}, "c": {"300 K": [0.029, 0.29, 2.9, 27], "600 K": [0.028, 0.28, 2.7, 26], "900 K": [0.026, 0.26, 2.6, 24]}}, "fermi_level_below_the_valence_band_top_eV": {"300 K": [-0.12, -0.06, 0.01, 0.14], "600 K": [-0.29, -0.17, -0.05, 0.12], "900 K": [-0.49, -0.31, -0.13, 0.1]}, "conductivity_mass_in_electron_masses": {"300 K": [1.1, 1.1, 1.1, 1.2], "600 K": [1.2, 1.2, 1.2, 1.3], "900 K": [1.3, 1.3, 1.3, 1.5]}, "seebeck_mass_in_electron_masses": {"300 K": [2.6, 2.6, 2.5, 2.1], "600 K": [2.3, 2.3, 2.3, 2.0], "900 K": [2.1, 2.1, 2.1, 1.9]}, "highest_power_factor_over_relaxation_time_1e10_W_per_m_K2_s": {"300 K": 15, "600 K": 30, "900 K": 41}, "doping_at_that_power_factor_per_cm3": {"300 K": 2e+20, "600 K": 5e+20, "900 K": 7e+20}, "seebeck_coefficient_at_that_power_factor_microvolt_per_K": {"300 K": 154, "600 K": 167, "900 K": 176}, "gap_of_these_bands_eV": 2.68}, "structure": {"origin_choice": 2, "cell": {"a": 7.733, "c": 6.201}, "sites": [["Sr", "2a", 0.25, 0.25, 0], ["Ga", "2d", 0.75, 0.25, 0.5], ["Al", "2c", 0.75, 0.25, 0], ["Se", "8m", 0.0814, 0.9186, 0.2468]], "relaxed_in": "r²SCAN+rVV10", "starting_structure": "a calculated one, made by putting other elements into a structure from the Materials Project or the Crystallography Open Database and relaxing it with the learned potential PET-OMat"}, "ground_state": {"method": "r²SCAN+rVV10", "program": "dft", "energy_above_hull_meV_per_atom": 8, "magnetic_order": "none"}, "notes_on_the_results": {"notes": ["The bands are r²SCAN's, corrected by a fit to HSE06's own levels at 48 k-points. Near the edges the fit misses a point that is left out of it by about 9 meV, on average.", "The bands have a gap of 2.68 eV, against a gap of 2.23 eV in r²SCAN with spin–orbit coupling.", "Within 0.3 eV of their top, the valence bands have maxima at Γ (one valley), at Γ (one valley, 0.02 eV lower) and at M (one valley, 0.11 eV lower). Valleys with a barrier of under 15 meV between them count as one."]}, "run_times": {"this_property": ["r²SCAN single point, 2 runs (14 atoms): 10 s (36 k-points) and 15 s (96 k-points) on 4 vCPUs (AMD EPYC).", "r²SCAN single point with band energies, 3 runs (14 atoms, 36 k-points): from 11 s (bands at 13 k-points) to 20 s (bands at 37 k-points) on 4 vCPUs (AMD EPYC), summing to 44 s.", "r²SCAN+SOC single point with band energies, 5 runs (14 atoms, 36 k-points): from 9 s (bands at 7 k-points) to 52 s (bands at 84 k-points) on 16 vCPUs, summing to 2.1 min.", "Gaussian-process model of a hybrid's correction to the bands, 4 runs: 2 to 3 s each on 4 vCPUs (AMD EPYC), summing to 10 s.", "HSE06+SOC single point with band energies, 7 runs (14 atoms, 3×3×3 k-mesh, bands at 6 k-points, light settings): 99 s to 3.6 min each on 32 vCPUs (Intel Xeon), summing to 19 min.", "BoltzTraP2, band interpolation and Boltzmann transport (14 atoms, 12 bands, 149 irreducible k-points): 3 s on 4 vCPUs (AMD EPYC).", "BoltzTraP2, band interpolation and search for valleys (14 atoms, 12 bands, 149 irreducible k-points): 2 s on 4 vCPUs (AMD EPYC).", "Together these used 11 vCPU-hours."]}}